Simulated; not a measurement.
{"formula": "Pb2PaBr8", "space_group": "C2/m", "property": "orbital make-up of the electronic states", "method": {"name": "r²SCAN+rVV10, with Löwdin's projections of the states", "program": "our DFT code", "known_error": "In our tests on 61 crystals, our DFT code and VASP agreed within 0.05 eV on a centre and 1 point on a share nine times in ten, but another choice of orbitals often changes a share by 10 to 60% of itself, and typically moves a centre by 0.1 eV, or by 0.3 for an early metal's d and 0.7 for a metal's p."}, "notes": ["Our DFT code projects the states on free atoms' orbitals, made orthogonal by Löwdin's method, and our own script averages over energy, so counts and shares are approximate.", "A shell's centre is the mean energy of the middle 80% of its filled states, over all its element's atoms, and its marks are the means around their 10% and 90% points. Its count includes its share of the bonds, so a formally empty shell has one too.", "Energies are from the valence-band top, and states are counted down to −12 eV, or −17 for Pb 6s, Pb 6p, Pa 6d and Br 4p. A shell may have gaps between its marks, so its centre is a mean and needn't be a level. Weight in a distant band can pull a mark far out, and the centre too.", "In reality the 5f states of Pa are much changed by spin–orbit coupling and by correlation, which are left out, so their figures are only a rough guide.", "The shares of the highest filled and the lowest empty state are means over any states that are degenerate with them. Those within 0.3 eV can differ, since a flatter band nearby can outweigh that state.", "The rest of the states lies in shells that aren't named, such as most elements' outer s, or in no orbital, as between the atoms. Most metals' empty p shells aren't projected on, so their neighbours' counts and shares take in part of that weight.", "The d shell of Pa is wide enough to take in part of the neighbours' states, so its weight in the filled states can be too high.", "These states are calculated without spin–orbit coupling, which would split Br 4p and Pb 6p, and could mix or swap the make-up of the band edges.", "The remaining notes are on the crystal's structure and ground state.", "Few compounds of Pa have been made, so a missing competing phase is likelier than usual.", "A partly filled 5f shell has several states in r²SCAN, and a calculation can end in one that is up to 0.1 eV per atom above the lowest, with another gap and another ranking of the magnetic orders.", "r²SCAN puts the filled 5f levels of protactinium too high and the empty ones too low, so the real gap may be much wider than r²SCAN's, as it was by 1.5 to 2 eV in our tests of three dioxides.", "The ground state's two gaps alone don't show whether spin–orbit coupling has inverted the bands.", "With spin–orbit coupling a gap in r²SCAN+rVV10 is usually too narrow, unless the bands are inverted, so it needn't be nearer the real one than the gap without.", "r²SCAN+rVV10 can choose the wrong magnetic order, or give one to a crystal that really has none."], "caution": "The crystal's structure or ground state is in some doubt; see the notes after the results.", "values": {"filled_shells": {"Pb 6s": {"electrons_per_atom": 2.0, "centre_eV": -8.28, "lower_mark_eV": -9.6, "upper_mark_eV": -2.6}, "Pb 6p": {"electrons_per_atom": 1.3, "centre_eV": null, "lower_mark_eV": null, "upper_mark_eV": -2.7}, "Pa 6d": {"electrons_per_atom": 2.2, "centre_eV": null, "lower_mark_eV": null, "upper_mark_eV": -2.9}, "Pa 5f": {"electrons_per_atom": 1.8, "centre_eV": -1.26, "lower_mark_eV": -3.5, "upper_mark_eV": 0.0}, "Br 4p": {"electrons_per_atom": 5.3, "centre_eV": -3.31, "lower_mark_eV": -4.7, "upper_mark_eV": -2.3}}, "shares_within_0.3_eV_of_the_valence_band_top_percent": {"Pa 5f": 99}, "shares_within_0.3_eV_of_the_conduction_band_bottom_percent": {"Pa 5f": 81, "Br 4p": 10, "Pb 6p": 6, "the rest": 3}, "shares_of_the_highest_filled_state_percent": {"Pa 5f": 99}, "shares_of_the_lowest_empty_state_percent": {"Pa 5f": 87, "Br 4p": 9, "the rest": 3}, "other_spins_edge_below_the_valence_band_top_eV": 1.96, "other_spins_edge_above_the_conduction_band_bottom_eV": 0.21, "top_and_bottom_have_opposite_spins": false}, "structure": {"cell": {"a": 13.9, "b": 7.061, "c": 7.946, "beta": 91.11}, "sites": [["Pb", "4i", 0.1384, 0, 0.5282], ["Pa", "2a", 0, 0, 0], ["Br", "4i", 0.1935, 0, 0.9005], ["Br", "4i", 0.3152, 0, 0.3893], ["Br", "8j", 0.0455, 0.2587, 0.2561]], "relaxed_in": "r²SCAN+rVV10", "starting_structure": "a calculated one from the Alexandria database"}, "ground_state": {"method": "r²SCAN+rVV10", "program": "our DFT code", "energy_above_hull_meV_per_atom": 77, "magnetic_order": "ferromagnetic", "kind_of_order_is_decided_in_this_method": false}, "notes_on_the_results": {"notes": ["Part of Pb 6p lies far down, among the s bands, which pull its lower mark down to −14.7 eV, and can pull its centre too, which comes out at −5.11 eV, so neither is given as a value.", "Part of Pa 6d lies far down, among the s bands, which pull its lower mark down to −15.8 eV, and can pull its centre too, which comes out at −5.85 eV, so neither is given as a value.", "The remaining notes are on the crystal's structure and ground state.", "The ground state's moments on protactinium are the spins alone, without the orbital moments that spin–orbit coupling brings. The real moments on protactinium, and their order, may be quite different, or they may vanish.", "The magnetic order is undecided, since the lowest states are too close to rank with confidence. The spins lie 7.1 Å or more apart and hardly couple, so they would be paramagnetic at all but the lowest temperatures."]}, "run_times": {"this_property": ["Our DFT code, r²SCAN+rVV10 single point with density of states (11 atoms, 4×4×4 k-mesh, 567-point k-mesh for the density of states, spin-polarised): 98 s on 16 vCPUs (Intel Xeon)."]}}